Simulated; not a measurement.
{"formula": "VCo3", "space_group": "Pm-3m", "property": "lattice thermal conductivity", "of": {"temperature_K": 300}, "method": {"name": "the phonons' Boltzmann equation with three-phonon, four-phonon and isotope scattering but none by electrons or spins, and wave-like tunnelling between branches, on forces from r²SCAN", "program": "The DFT code, phono3py 4.13 and FourPhonon 1.3, with our own scripts for the force constants", "known_error": "In our test on six metals, against the lattice's part in published calculations that have the electrons' scattering, three came within 15% and three were about 2 to 4 times too high, and four carbides and nitrides that we checked for their high values were 4 to 9 times too high."}, "notes": ["Its metals are perfectly ordered here, and a real alloy of them may not be. The conductivity is the ordered model's. Scattering by disorder is left out, so the disordered alloy's may be several times lower, above all where it mixes unlike masses.", "The conductivity is a mean over directions, for the perfect lattice as it is at 0 K, whether or not that survives to this temperature.", "The force constants were fitted to the forces in 72 randomly displaced supercells, without the long-range forces of Born charges, which need a gap.", "In r²SCAN the crystal has no gap, or one of under 0.1 eV. Heat that electrons carry, which is most of a good metal's, is left out, and so is their scattering of phonons. In our test, InAs, InSb and black phosphorus, whose calculated gaps are under 0.1 eV, came within 13% of their measured conductivities. Cu, TiC and θ-TaN came within 15% of the lattice's part in published calculations that have that scattering, but W was 4 times as high. Al was about 2 to 3.5 times as high as published even without it.", "The strongest bonds set the cubic forces' share, which says little of a loosely held atom.", "The carriers' medians are weighted by the heat that each mode carries, and that of the free path needn't be the product of the other two. These medians follow whichever modes still carry the heat, so more scattering can raise them.", "Branches are counted from the lowest at each wavevector.", "The phonons' mesh has 3,375 wavevectors, and a listed mode's share of the heat is that of all its equivalent wavevectors together. The modes nearest Γ also stand for the longer waves that the mesh misses, so their shares, and those of the lowest frequencies, depend on the mesh. The four-phonon rates are sampled at random, so the lifetime and share of a mode that is scattered mostly that way can be far off.", "Tunnelling between branches is in the conductivity, and is left out of the shares of the heat and of the medians. Tunnelling isn't calculated again for any figure in grains, with one isotope or without four-phonon scattering.", "The grains' walls are taken to scatter every phonon.", "The heat capacity and the diffusivity too are the vibrations' alone.", "The supercells' electrons are smeared by 0.2 eV, which weakens any anomaly that comes from the Fermi surface.", "Wavevectors q are in the reciprocal axes of the conventional cell.", "The remaining notes are on the crystal's structure and ground state.", "r²SCAN puts the magnetic metals Cr, Fe and Co too low in energy beside many of their compounds, so one that has been made can seem unstable, most of all where that element is among its competing phases.", "r²SCAN can give a metal moments that are too large, or that the real one lacks, and can choose the wrong order."], "caution": "The crystal's structure or ground state is in some doubt; see the notes after the results.", "values": {"conductivity_W_per_m_K": 55, "isotopically_pure_conductivity_W_per_m_K": 55, "conductivity_in_100_nm_grains_W_per_m_K": 38, "lattice_thermal_diffusivity_mm2_per_s": 16, "isochoric_heat_capacity_MJ_per_m3_K": 3.51, "heat_carriers": {"median_free_path_nm": 37, "median_speed_km_per_s": 2.7, "median_lifetime_ps": 14, "percent_of_heat_capacity_that_carries_half_the_heat": 13}, "frequency_below_which_heat_is_carried_cm-1": {"50%": 173, "90%": 225}, "percent_of_heat_by_frequency_cm-1": {"0 to 50": 5, "50 to 75": 3, "75 to 100": 4, "100 to 125": 7, "125 to 150": 13, "150 to 175": 21, "175 to 200": 23, "200 to 225": 15, "225 to 250": 9, "over 250": 1}, "percent_of_heat_by_branch": {"1": 15, "2": 15, "3": 22, "4": 8, "5": 8, "6": 8, "7 to 12": 24}, "modes_that_carry_the_most_heat": [{"branch": 3, "at": "q = (1/15, 0, 0)", "equivalent_wavevectors": 6, "frequency_cm-1": 37, "speed_km_per_s": 5.8, "lifetime_ps": 110, "percent_of_heat": 2.0}, {"branch": 3, "at": "q = (1/5, 2/15, 1/15)", "equivalent_wavevectors": 48, "frequency_cm-1": 155, "speed_km_per_s": 5.8, "lifetime_ps": 18, "percent_of_heat": 1.8}, {"branch": 3, "at": "q = (4/15, 2/15, 1/15)", "equivalent_wavevectors": 48, "frequency_cm-1": 179, "speed_km_per_s": 5.2, "lifetime_ps": 18, "percent_of_heat": 1.4}, {"branch": 3, "at": "q = (1/5, 2/15, 2/15)", "equivalent_wavevectors": 24, "frequency_cm-1": 173, "speed_km_per_s": 5.7, "lifetime_ps": 25, "percent_of_heat": 1.2}, {"branch": 5, "at": "q = (4/15, 1/5, 1/15)", "equivalent_wavevectors": 48, "frequency_cm-1": 198, "speed_km_per_s": 4.6, "lifetime_ps": 14, "percent_of_heat": 0.9}, {"branch": 3, "at": "q = (1/5, 1/5, 1/15)", "equivalent_wavevectors": 24, "frequency_cm-1": 177, "speed_km_per_s": 5.3, "lifetime_ps": 19, "percent_of_heat": 0.8}, {"branch": 3, "at": "q = (2/15, 2/15, 1/15)", "equivalent_wavevectors": 24, "frequency_cm-1": 129, "speed_km_per_s": 6.3, "lifetime_ps": 11, "percent_of_heat": 0.7}, {"branch": 3, "at": "q = (1/5, 2/15, 0)", "equivalent_wavevectors": 24, "frequency_cm-1": 146, "speed_km_per_s": 5.6, "lifetime_ps": 14, "percent_of_heat": 0.7}], "heat_capacity_weighted_anharmonic_linewidth_percent_of_frequency": 0.31, "cubic_forces_at_classical_thermal_displacements_percent_of_harmonic": 14, "four_phonon_percent_of_heat_carrying_phonons_scattering": 21, "tunnelling_percent_of_conductivity": 1}, "structure": {"cell": {"a": 3.512}, "sites": [["V", "1a", 0, 0, 0], ["Co", "3c", 0, 0.5, 0.5]], "relaxed_in": "r²SCAN", "starting_structure": "a calculated one from the Open Quantum Materials Database"}, "ground_state": {"method": "r²SCAN", "program": "dft", "energy_above_hull_meV_per_atom": 42, "magnetic_order": "ferrimagnetic"}, "notes_on_the_results": {"notes": ["The forces are those of its ferrimagnetic order at 0 K. Heat that the spins carry is left out, and so is their scattering of phonons.", "The conductivity would be 40% higher without four-phonon scattering, and 11% lower in the relaxation-time approximation.", "Our own correction for the longest sound waves, which phono3py's mesh samples poorly, gives 2% of the conductivity.", "A separate calculation of its harmonic spectrum, by frozen waves, found no imaginary mode at its own wavevectors.", "The remaining notes are on the crystal's structure and ground state.", "Another structure of this formula, one from the Materials Project in space group P6_3/mmc, lies 7 meV per atom below the crystal."]}, "run_times": {"this_property": ["Drawing of randomly displaced supercells: 1 s on 4 vCPUs (Intel Xeon).", "r²SCAN single point, 76 runs (spin-polarised): from 32 s (16 atoms, 4×4×4 k-mesh) to 13 min (32 atoms, 144 k-points) on 16 vCPUs, summing to 3.5 h.", "phono3py and FourPhonon, phonon Boltzmann transport with three-phonon scattering and randomly sampled four-phonon processes, after a fit of force constants to given forces (4 atoms, 3,375 three-phonon q-points): 88 s on 16 vCPUs (AMD EPYC).", "Together these used 56 vCPU-hours."]}}